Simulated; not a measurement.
{"formula": "CrRh6Ga5", "space_group": "Cmmm", "property": "orbital make-up of the electronic states", "method": {"name": "r²SCAN, with Löwdin's projections of the states", "program": "our DFT code", "known_error": "In our tests on 61 crystals, our DFT code and VASP agreed within 0.05 eV on a centre and 1 point on a share nine times in ten, but another choice of orbitals often changes a share by 10 to 60% of itself, and typically moves a centre by 0.1 eV, or by 0.3 for an early metal's d and 0.7 for a metal's p."}, "notes": ["Our DFT code projects the states on free atoms' orbitals, made orthogonal by Löwdin's method, and our own script averages over energy, so counts and shares are approximate.", "A shell's centre is the mean energy of the middle 80% of its filled states, over all its element's atoms, and its marks are the means around their 10% and 90% points. Its count includes its share of the bonds, so a formally empty shell has one too.", "Energies are from the Fermi level, and states are counted down to −12 eV, or −17 for Cr 3d, Ga 4s and Ga 4p. A shell may have gaps between its marks, so its centre is a mean and needn't be a level. Weight in a distant band can pull a mark far out, and the centre too.", "Densities of states are of both spins, and are converged to about 5%, except beside narrow peaks and in dips. Those at the Fermi level are averaged over about 0.1 eV, so beside a steep edge they take in its tail.", "The rest of the states lies in shells that aren't named, such as most elements' outer s, or in no orbital, as between the atoms. Most metals' empty p shells aren't projected on, so their neighbours' counts and shares take in part of that weight.", "The remaining notes are on the crystal's structure and ground state.", "r²SCAN can give a metal moments that are too large, or that the real one lacks, and can choose the wrong order."], "structure": {"cell": {"a": 4.254, "b": 12.76, "c": 6.003}, "sites": [["Cr", "2a", 0, 0, 0], ["Rh", "4l", 0, 0.5, 0.2572], ["Rh", "8n", 0, 0.1696, 0.2518], ["Ga", "2d", 0, 0, 0.5], ["Ga", "4i", 0, 0.3387, 0], ["Ga", "4j", 0, 0.334, 0.5]], "relaxed_in": "r²SCAN", "starting_structure": "a calculated one from the Alexandria database"}, "values": {"filled_shells": {"Cr 3d": {"electrons_per_atom": 4.9, "centre_eV": -1.94, "lower_mark_eV": -4.7, "upper_mark_eV": -0.3}, "Rh 4d": {"electrons_per_atom": 8.4, "centre_eV": -3.04, "lower_mark_eV": -5.4, "upper_mark_eV": -1.3}, "Ga 4s": {"electrons_per_atom": 1.0, "centre_eV": -7.99, "lower_mark_eV": -10.0, "upper_mark_eV": -4.3}, "Ga 4p": {"electrons_per_atom": 2.1, "centre_eV": -4.57, "lower_mark_eV": -8.3, "upper_mark_eV": -1.7}}, "states_at_the_fermi_level_per_eV_per_atom": 0.4, "mean_states_per_eV_per_atom_in_ranges_from_the_fermi_level": {"−1.5 to 0 eV": 0.51, "−0.3 to 0 eV": 0.52, "0 to 0.3 eV": 0.27, "0 to 1.5 eV": 0.46}, "shares_at_the_fermi_level_percent": {"Rh 4d": 56, "Cr 3d": 30, "Ga 4p": 10, "Ga 4s": 1, "the rest": 3}, "states_at_the_fermi_level_per_eV_per_atom_of_its_element": {"Cr 3d": 1.41, "Rh 4d": 0.44, "Ga 4s": 0.013, "Ga 4p": 0.096}}, "ground_state": {"method": "r²SCAN", "program": "our DFT code", "energy_above_hull_meV_per_atom": 0, "magnetic_order": "antiferromagnetic"}, "notes_on_the_results": {"notes": ["Within 1.5 eV of the Fermi level the density of states, per eV and atom and averaged over about 0.1 eV, is highest (1.00) at the lower end of that range. Within 1.5 eV of the Fermi level it is lowest (0.23) at −0.45 eV."]}, "run_times": {"this_property": ["Our DFT code, r²SCAN single point with density of states (24 atoms, 243 k-points, 1,536-point k-mesh for the density of states, spin-polarised): 2.8 min on 16 vCPUs (AMD EPYC)."]}}